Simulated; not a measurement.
{"formula": "CuSCN", "space_group": "Pbca", "property": "relaxed structure and ground state", "method": {"name": "BEEF-vdW", "program": "VASP 6.6.1", "in_general": "The crystal is relaxed with density functional theory in VASP, a plane-wave PAW code, using BEEF-vdW, a nonlocal van der Waals functional that was trained on molecules, solids and surfaces, with spin. DFT starts from a learned potential's guess (PET-MAD or PET-OMat) where that lies near the starting structure, and from the starting structure too where the guess goes far. A few collinear magnetic orders are tried wherever a moment survives, and the relaxation keeps the starting symmetry unless such an order lowers it. All this is at 0 K, for perfectly ordered crystals, without zero-point energy, spin–orbit coupling or a Hubbard U. VASP gives the energies, forces and stresses, and our own optimiser moves the atoms and the cell, with the stress corrected for the finite cutoff."}, "structure": {"cell": {"a": 6.836, "b": 11.094, "c": 7.336}, "sites": [["Cu", "8c", 0.1497, 0.185, 0.1504], ["C", "8c", 0.1371, 0.5763, 0.7946], ["N", "8c", 0.1217, 0.0203, 0.232], ["S", "8c", 0.1631, 0.7149, 0.8792]], "relaxed_in": "BEEF-vdW", "starting_structure": "a calculated one from the Materials Project", "before_relaxation": {"space_group": "Pbca", "cell": {"a": 6.659, "b": 11.005, "c": 7.223}, "sites": [["Cu", "8c", 0.1363, 0.1841, 0.1561], ["C", "8c", 0.1397, 0.5782, 0.7954], ["N", "8c", 0.118, 0.0194, 0.2319], ["S", "8c", 0.1738, 0.7165, 0.8825]]}}, "values": {"volume_Å3_per_atom": 17.39, "density_g_per_cm3": 2.9, "formation_energy_eV_per_atom": 0.163, "band_gap_eV": 2.39, "least_direct_gap_eV": 2.39, "magnetic_order": "none"}, "notes_on_the_results": {"notes": ["Relaxed CuSCN: space group Pbca, 32 atoms in the primitive cell, 17.39 Å³ per atom, 2.90 g/cm³", "Neighbours: Cu has 1 N at 1.93 Å and 3 S (2 at 2.39 and 1 at 2.42 Å) [CuNS₃ tetrahedron, angles 104 to 116°]. C has 1 N at 1.17 Å and 1 S at 1.67 Å (N–C–S 178°). N has 1 C at 1.17 Å and 1 Cu at 1.93 Å (C–N–Cu 168°). S has 1 C at 1.67 Å and 3 Cu (2 at 2.39 and 1 at 2.42 Å). The shortest Cu–Cu distance is 3.72 Å.", "Formation energy: 0.163 eV per atom, from fcc Cu (space group Fm-3m), graphite (space group P6_3/mmc), N₂ molecules and orthorhombic S₈ (space group Fddd).", "Magnetism: no moments survive from a start with parallel spins.", "Band gap (BEEF-vdW): 2.39 eV, direct, at Γ."]}, "run_times": {"this_calculation": ["The learned potential PET-MAD, first guess at the structure, which DFT may not use (32 atoms): 11 s on 4 vCPUs (Intel Xeon).", "VASP, BEEF-vdW single point, 2 runs (32 atoms): 2.7 min (12 k-points, spin-polarised, light settings) and 3.1 min (36 k-points) on 32 vCPUs (AMD EPYC).", "The learned potential PET-OMat, finite-difference Hessian to precondition DFT's relaxation (32 atoms): 10 s on 4 vCPUs (Intel Xeon).", "VASP, BEEF-vdW relaxation (32 atoms, 12 k-points, 5 steps): 5.2 min on 32 vCPUs (AMD EPYC).", "VASP, BEEF-vdW single point with band energies (32 atoms, 18 k-points, bands at 46 k-points): 6.5 min on 32 vCPUs (AMD EPYC).", "Together these used 9.4 vCPU-hours."]}}